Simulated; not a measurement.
{"material": "amorphous SiO₂/largely crystalline HfO₂ with an oxide layer of Ag", "family": "dipole layers between amorphous silica and largely crystalline hafnia", "design": {"dopant": "Ag", "codopant": null, "share": 50}, "added_cations_1e14_per_cm2": {"Ag": 7.26}, "method": "Learned potentials made this structure. NEP89 quenched the two films, and PET-MAD relaxed them, and then, with every mass set to 25 u, melted the middle of the stack at 5000 K, held it at 3200 K for 4.5 ps, cooled it to 1400 K in 9 ps and then to 100 K, and relaxed it. r²SCAN at 500 eV (PAW, Γ point, dipole correction) then relaxed it for up to 12 steps, towards 0.12 eV/Å. Atoms tagged 0 stayed where the potentials put them, and those tagged 2 moved as one body. The undoped stacks' and crystalline oxides' values were calculated beforehand in the DFT code, with the same PAW files. A threshold shift is the vacuum step of a blank, which is the same stack with a layer of HfO₂, less this stack's.", "check_against_measurements": "This method missed its check: for six elements, differences between mean shifts were 0.32 V off, where 0.25 was allowed and predicting no change gives 0.44. That supports a large change's direction, and not its size. The other quantities are unchecked. No measured shift was compared for Ag.", "limits": "There is no silicon channel, gate metal or fixed charge, and the layer was put at the interface by hand. The potentials have no explicit long-range electrostatics. PET-MAD's energies favour large dipoles more than r²SCAN's do, so it probably exaggerates differences between layers. The slab's free faces can set its gap. The melt's height is fixed by an assumed volume for each oxide, which the added thickness mostly repeats.", "note": "This is one small glass. Its step scatters from glass to glass by 0.6 to 1.2 V, depending on the layer, so only the mean of many is a prediction. A state's shares are as the DFT code divides it among the atoms, and another division would give other shares.", "zero_of_the_shifts": "The blank only adds HfO₂ to HfO₂, which should shift nothing, yet its vacuum step lies 0.26 ± 0.05 V from that of the stack with no layer, for an unknown cause. So the zero of these shifts is unsure by about that much, and those from the blank were mostly more negative than the measured ones.", "threshold_shift_of_all_cells_V": {"mean": -0.943, "standard_error": 0.082, "cells": 121, "mean_from_the_stack_with_no_layer": -0.669}, "r2SCAN": {"vacuum_step_hafnia_less_silica_eV": 1.054, "slab_gap_eV": 1.945, "highest_filled_state_shares": {"O": 0.61, "Si": 0.01, "Hf": 0.04, "Ag": 0.35}, "lowest_empty_state_shares": {"O": 0.54, "Si": 0.16, "Hf": 0.01, "Ag": 0.3}, "threshold_shift_V": -2.673, "largest_force_left_eV_per_angstrom": 0.103, "dopants": {"Ag": {"effective_coordination_number": 3.1, "oxygen_bond_angstrom": 2.277, "share_of_its_oxygens_on_Si": 0.68, "share_of_its_oxygens_on_Hf": 0.64}}, "Si_O_Si_bridges": 42, "oxygens_on_one_Si": 12, "O_O_bonds": 0}, "structure_from_the_learned_potentials": {"cell_angstrom": [10.5, 10.5, 29.0], "elements": "O O O O O O Si Si O Si Si O Si Si O O O Si O O O O O Si O Si O O O O O O Si O O Si Si Si O Si O O O O Si O O O Si O O Si Si Si O Si O O O Si O Si O O O Si O O O Si O O O Hf O Hf O O Hf O O O O O Hf Hf O O O O O O Hf O Hf O O O O Hf O O O O O O Hf Hf Hf Hf O O Hf O O O Hf Hf O O O Hf O O O Hf Hf Hf O Hf O O O Hf Hf O O Hf O O O O O Hf Ag O O Ag Ag Ag O Ag Ag Ag O Ag", "tags": "010010110101110000001111100001100101110110010101000011100010001111111111211221122212122212112112111122211112121122222122212122222121121112112111111111111111", "positions_angstrom": [[6.141, 8.973, 7.706], [8.484, 3.576, 13.765], [9.391, 1.949, 9.466], [10.166, 5.298, 6.66], [1.099, 7.782, 10.254], [6.963, 2.756, 8.818], [8.303, 3.183, 9.632], [0.28, 10.221, 12.872], [1.742, 6.793, 5.888], [4.6, 8.88, 10.922], [8.683, 5.002, 7.266], [8.457, 0.352, 11.399], [7.223, 2.99, 14.709], [3.34, 10.031, 13.461], [5.403, 3.307, 6.86], [3.148, 7.397, 8.064], [1.824, 9.548, 8.389], [3.17, 6.574, 6.66], [3.683, 3.306, 8.838], [4.172, 9.455, 9.455], [5.864, 9.896, 11.206], [6.178, 3.48, 13.405], [9.592, 6.49, 11.184], [3.454, 3.961, 10.5], [4.943, 7.33, 10.736], [0.199, 6.823, 6.41], [8.494, 9.266, 6.982], [4.538, 7.1, 5.931], [6.724, 8.22, 5.41], [3.322, 2.781, 11.603], [4.631, 3.17, 15.729], [7.877, 6.436, 7.044], [0.592, 8.653, 8.976], [2.363, 5.072, 10.328], [10.077, 9.801, 9.459], [9.741, 0.615, 10.389], [0.427, 7.32, 11.671], [7.405, 9.833, 10.746], [7.638, 0.006, 9.22], [8.021, 6.732, 11.33], [7.23, 1.432, 14.996], [3.407, 5.007, 6.911], [8.854, 4.558, 8.839], [1.152, 6.346, 12.691], [5.357, 8.448, 6.349], [7.506, 5.81, 12.61], [4.016, 9.436, 6.691], [4.15, 0.926, 13.356], [8.147, 7.855, 6.2], [7.968, 3.675, 6.58], [6.979, 1.038, 6.873], [7.304, 10.127, 7.693], [5.626, 3.751, 16.913], [5.519, 5.903, 10.221], [7.029, 3.905, 16.013], [4.506, 4.257, 7.827], [0.11, 7.644, 7.812], [5.345, 5.358, 8.74], [7.803, 8.33, 11.196], [3.329, 9.028, 8.139], [9.567, 7.525, 5.432], [6.842, 2.643, 7.208], [7.937, 3.547, 11.165], [0.414, 0.726, 11.517], [3.507, 9.17, 12.042], [7.48, 4.172, 12.602], [2.178, 6.737, 15.072], [3.776, 9.211, 14.743], [7.127, 6.091, 10.171], [1.705, 5.608, 14.059], [10.487, 8.697, 12.397], [1.72, 10.292, 13.607], [0.015, 3.65, 23.588], [3.734, 9.086, 18.226], [0.033, 0.433, 19.843], [0.014, 10.341, 22.062], [5.264, 9.222, 21.775], [5.893, 2.732, 18.139], [5.499, 6.29, 19.33], [5.263, 6.5, 21.576], [5.264, 3.971, 21.766], [7.012, 3.651, 23.585], [1.127, 2.334, 17.794], [8.764, 9.226, 21.77], [5.133, 1.427, 19.441], [7.014, 5.089, 22.056], [0.016, 6.457, 23.528], [0.012, 1.207, 23.539], [6.998, 0.221, 19.929], [1.763, 9.221, 21.771], [2.452, 0.144, 17.619], [3.656, 5.446, 19.886], [1.763, 7.748, 23.159], [0.01, 5.385, 19.92], [3.754, 2.892, 13.847], [8.765, 3.976, 21.773], [3.515, 10.408, 19.916], [9.28, 5.24, 17.217], [3.453, 2.472, 19.533], [6.784, 9.039, 18.038], [5.271, 1.25, 21.578], [8.764, 6.503, 21.573], [3.511, 8.897, 23.59], [9.945, 2.07, 15.973], [8.256, 0.195, 17.755], [5.203, 8.265, 19.419], [1.284, 1.058, 16.221], [1.764, 2.502, 23.164], [8.698, 5.162, 19.128], [5.263, 7.75, 23.162], [2.275, 7.766, 18.542], [7.674, 8.975, 16.005], [0.016, 5.087, 22.056], [3.514, 6.454, 23.531], [1.768, 6.498, 21.573], [0.012, 8.898, 23.586], [3.514, 10.335, 22.061], [8.763, 1.237, 19.404], [7.013, 6.457, 23.53], [7.014, 8.899, 23.588], [8.765, 1.256, 21.578], [1.87, 6.01, 19.265], [1.766, 3.969, 21.769], [6.888, 4.992, 19.982], [3.515, 3.648, 23.587], [3.515, 5.087, 22.057], [8.763, 7.753, 23.158], [5.265, 2.503, 23.16], [3.516, 1.206, 23.531], [0.213, 3.985, 16.667], [1.76, 1.249, 21.581], [5.159, 8.245, 17.01], [5.297, 5.219, 17.539], [7.014, 10.341, 22.063], [8.766, 0.225, 15.744], [8.884, 3.16, 18.966], [0.067, 9.98, 16.286], [8.764, 2.503, 23.165], [5.279, 0.071, 17.947], [7.443, 7.151, 18.616], [7.018, 1.208, 23.539], [2.178, 2.204, 14.84], [0.559, 4.678, 14.799], [1.946, 1.248, 19.359], [3.911, 6.398, 16.243], [2.94, 4.668, 13.627], [4.888, 4.69, 11.064], [8.745, 7.118, 16.305], [4.121, 1.175, 10.332], [0.168, 2.637, 13.502], [1.603, 5.007, 17.604], [5.848, 8.625, 14.823], [4.962, 0.651, 15.782], [1.004, 8.219, 15.829], [9.643, 0.226, 13.855], [0.526, 4.822, 9.461]]}, "structure_after_r2SCAN": {"cell_angstrom": [10.5, 10.5, 29.0], "elements": "O O O O O O Si Si O Si Si O Si Si O O O Si O O O O O Si O Si O O O O O O Si O O Si Si Si O Si O O O O Si O O O Si O O Si Si Si O Si O O O Si O Si O O O Si O O O Si O O O Hf O Hf O O Hf O O O O O Hf Hf O O O O O O Hf O Hf O O O O Hf O O O O O O Hf Hf Hf Hf O O Hf O O O Hf Hf O O O Hf O O O Hf Hf Hf O Hf O O O Hf Hf O O Hf O O O O O Hf Ag O O Ag Ag Ag O Ag Ag Ag O Ag", "tags": "010010110101110000001111100001100101110110010101000011100010001111111111211221122212122212112112111122211112121122222122212122222121121112112111111111111111", "positions_angstrom": [[6.141, 8.973, 7.706], [8.786, 3.722, 13.636], [9.391, 1.949, 9.466], [10.166, 5.298, 6.66], [1.164, 7.807, 10.236], [6.963, 2.756, 8.818], [8.311, 3.179, 9.61], [0.508, 10.324, 12.79], [1.742, 6.793, 5.888], [4.69, 8.916, 10.913], [8.683, 5.002, 7.266], [8.531, 0.383, 11.398], [7.587, 3.165, 14.668], [3.592, 10.229, 13.442], [5.403, 3.307, 6.86], [3.148, 7.397, 8.064], [1.824, 9.548, 8.389], [3.17, 6.574, 6.66], [3.683, 3.306, 8.838], [4.172, 9.455, 9.455], [5.942, 9.911, 11.188], [6.445, 3.56, 13.396], [9.693, 6.55, 11.182], [3.499, 3.963, 10.467], [5.004, 7.355, 10.708], [0.199, 6.823, 6.41], [8.494, 9.266, 6.982], [4.538, 7.1, 5.931], [6.724, 8.22, 5.41], [3.301, 2.82, 11.58], [5.056, 3.398, 15.687], [7.877, 6.436, 7.044], [0.592, 8.653, 8.976], [2.415, 5.096, 10.268], [10.077, 9.801, 9.459], [9.78, 0.63, 10.368], [0.547, 7.361, 11.693], [7.467, 9.87, 10.75], [7.638, 0.006, 9.22], [8.111, 6.785, 11.281], [7.603, 1.625, 14.995], [3.407, 5.007, 6.911], [8.854, 4.558, 8.839], [1.283, 6.368, 12.678], [5.357, 8.448, 6.349], [7.602, 5.897, 12.567], [4.016, 9.436, 6.691], [4.462, 1.065, 13.188], [8.147, 7.855, 6.2], [7.968, 3.675, 6.58], [6.979, 1.038, 6.873], [7.304, 10.127, 7.693], [6.091, 4.02, 16.824], [5.569, 5.92, 10.215], [7.471, 4.183, 15.892], [4.506, 4.257, 7.827], [0.11, 7.644, 7.812], [5.345, 5.358, 8.74], [7.914, 8.374, 11.163], [3.329, 9.028, 8.139], [9.567, 7.525, 5.432], [6.842, 2.643, 7.208], [8.009, 3.606, 11.118], [0.564, 0.744, 11.357], [3.685, 9.193, 12.119], [7.686, 4.266, 12.557], [2.616, 6.904, 14.866], [3.951, 9.566, 14.841], [7.181, 6.138, 10.139], [1.99, 5.696, 14.035], [10.687, 8.77, 12.412], [1.974, 10.527, 13.402], [0.56, 4.05, 23.444], [4.266, 9.384, 18.11], [0.539, 0.802, 19.724], [0.558, 10.74, 21.918], [5.808, 9.622, 21.631], [6.484, 3.017, 18.026], [5.997, 6.659, 19.175], [5.808, 6.9, 21.432], [5.809, 4.371, 21.622], [7.556, 4.051, 23.441], [1.568, 2.572, 17.751], [9.308, 9.626, 21.626], [5.679, 1.723, 19.303], [7.558, 5.489, 21.912], [0.561, 6.856, 23.384], [0.556, 1.607, 23.395], [7.55, 0.665, 19.793], [2.307, 9.621, 21.627], [2.933, 0.408, 17.548], [4.195, 5.816, 19.744], [2.307, 8.148, 23.015], [0.534, 5.828, 19.803], [4.13, 3.042, 13.792], [9.309, 4.376, 21.629], [4.074, 10.741, 19.785], [9.745, 5.748, 17.128], [4.004, 2.789, 19.331], [7.322, 9.374, 17.966], [5.816, 1.65, 21.434], [9.308, 6.903, 21.429], [4.055, 9.296, 23.446], [10.364, 2.275, 15.92], [8.85, 0.476, 17.704], [5.777, 8.652, 19.34], [1.715, 1.277, 16.203], [2.308, 2.902, 23.02], [9.201, 5.753, 19.029], [5.808, 8.15, 23.018], [2.808, 8.046, 18.324], [8.012, 9.308, 15.932], [0.56, 5.487, 21.912], [4.059, 6.854, 23.387], [2.313, 6.898, 21.429], [0.556, 9.298, 23.442], [4.058, 10.735, 21.917], [9.33, 1.681, 19.252], [7.558, 6.857, 23.386], [7.559, 9.299, 23.444], [9.309, 1.655, 21.434], [2.39, 6.326, 19.118], [2.31, 4.368, 21.625], [7.405, 5.357, 19.819], [4.06, 4.048, 23.442], [4.059, 5.486, 21.912], [9.307, 8.153, 23.014], [5.81, 2.903, 23.016], [4.061, 1.606, 23.387], [0.492, 4.189, 16.846], [2.304, 1.648, 21.437], [5.658, 8.369, 17.0], [5.758, 5.496, 17.414], [7.558, 10.741, 21.919], [9.206, 0.473, 15.68], [9.61, 3.616, 18.632], [0.532, 10.182, 16.1], [9.309, 2.902, 23.021], [5.809, 0.352, 17.787], [8.038, 7.526, 18.551], [7.563, 1.608, 23.394], [2.637, 2.298, 14.789], [0.906, 4.814, 14.882], [2.496, 1.57, 19.27], [4.289, 6.483, 16.091], [3.2, 4.747, 13.525], [4.932, 4.696, 11.047], [9.317, 7.545, 16.052], [3.011, 0.914, 10.572], [0.58, 2.873, 13.517], [2.028, 5.218, 17.555], [6.06, 8.715, 14.792], [5.363, 0.9, 15.647], [1.52, 8.43, 15.668], [9.893, 0.426, 13.724], [0.534, 4.812, 9.549]]}, "run_times": ["melt and quench of 2 cells with the learned potential PET-MAD, 64 runs (156 atoms): 2,082 to 5,046 s each on 4 vCPUs (AMD EPYC, Intel Xeon).", "r²SCAN relaxation, 124 runs (156 atoms): 103 to 966 s each on 16 vCPUs (AMD EPYC, Intel Xeon).", "HSE06 single point, 4 runs (156 atoms): 426 to 676 s each on 16 vCPUs (AMD EPYC, Intel Xeon)."]}